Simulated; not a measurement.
{"formula": "CrRhIr6", "space_group": "P4/mmm", "property": "orbital make-up of the electronic states", "method": {"name": "r²SCAN, with Löwdin's projections of the states", "program": "our DFT code", "known_error": "In our tests on 61 crystals, our DFT code and VASP agreed within 0.05 eV on a centre and 1 point on a share nine times in ten, but another choice of orbitals often changes a share by 10 to 60% of itself, and typically moves a centre by 0.1 eV, or by 0.3 for an early metal's d and 0.7 for a metal's p."}, "notes": ["Our DFT code projects the states on free atoms' orbitals, made orthogonal by Löwdin's method, and our own script averages over energy, so counts and shares are approximate.", "A shell's centre is the mean energy of the middle 80% of its filled states, over all its element's atoms, and its marks are the means around their 10% and 90% points. Its count includes its share of the bonds, so a formally empty shell has one too.", "Energies are from the Fermi level, and states are counted down to −12 eV, or −17 for Cr 3d. A shell may have gaps between its marks, so its centre is a mean and needn't be a level. Weight in a distant band can pull a mark far out, and the centre too.", "Densities of states are of both spins, and are converged to about 5%, except beside narrow peaks and in dips. Those at the Fermi level are averaged over about 0.1 eV, so beside a steep edge they take in its tail.", "The rest of the states lies in shells that aren't named, such as most elements' outer s, or in no orbital, as between the atoms. Most metals' empty p shells aren't projected on, so their neighbours' counts and shares take in part of that weight.", "These states are calculated without spin–orbit coupling, which would split Ir 5d.", "The remaining notes are on the crystal's structure and ground state.", "r²SCAN puts the magnetic metals Cr, Fe and Co too low in energy beside many of their compounds, so one that has been made can seem unstable, most of all where that element is among its competing phases.", "r²SCAN can give a metal moments that are too large, or that the real one lacks, and can choose the wrong order."], "values": {"filled_shells": {"Cr 3d": {"electrons_per_atom": 5.0, "centre_eV": -2.49, "lower_mark_eV": -5.8, "upper_mark_eV": -0.6}, "Rh 4d": {"electrons_per_atom": 8.1, "centre_eV": -3.46, "lower_mark_eV": -6.5, "upper_mark_eV": -0.8}, "Ir 5d": {"electrons_per_atom": 7.8, "centre_eV": -3.79, "lower_mark_eV": -6.5, "upper_mark_eV": -1.0}}, "states_at_the_fermi_level_per_eV_per_atom": 0.8, "mean_states_per_eV_per_atom_in_ranges_from_the_fermi_level": {"−1.5 to 0 eV": 1.0, "−0.3 to 0 eV": 0.84, "0 to 0.3 eV": 0.89, "0 to 1.5 eV": 0.95}, "shares_at_the_fermi_level_percent": {"Ir 5d": 68, "Rh 4d": 16, "Cr 3d": 9, "the rest": 6}, "states_at_the_fermi_level_per_eV_per_atom_of_its_element": {"Cr 3d": 0.61, "Rh 4d": 1.02, "Ir 5d": 0.73}}, "structure": {"cell": {"a": 3.819, "c": 7.647}, "sites": [["Cr", "1a", 0, 0, 0], ["Rh", "1b", 0, 0, 0.5], ["Ir", "1c", 0.5, 0.5, 0], ["Ir", "1d", 0.5, 0.5, 0.5], ["Ir", "4i", 0, 0.5, 0.2473]], "relaxed_in": "r²SCAN", "starting_structure": "a calculated one from the Alexandria database"}, "ground_state": {"method": "r²SCAN", "program": "our DFT code", "energy_above_hull_meV_per_atom": 18, "magnetic_order": "antiferromagnetic"}, "notes_on_the_results": {"notes": ["Within 1.5 eV of the Fermi level the density of states, per eV and atom and averaged over about 0.1 eV, is highest (1.33) at −1.45 eV. Within 1.5 eV of the Fermi level it is lowest (0.66) at the upper end of that range."]}, "run_times": {"this_property": ["Our DFT code, r²SCAN single point with density of states (16 atoms, 243 k-points, 1,445-point k-mesh for the density of states, spin-polarised): 33 s on 16 vCPUs (AMD EPYC)."]}}